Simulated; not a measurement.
{"formula": "VCl4", "space_group": "P-1", "property": "effective masses", "method": {"name": "r²SCAN+U+rVV10 without spin–orbit coupling or phonons, as the bare bands' conductivity masses, averaged over each edge's carriers at 300 K", "program": "The DFT code and BoltzTraP2 26.3.1"}, "notes": ["A carrier's mass is the harmonic mean over directions.", "The distance to the next band is the least at one k-point, among the states within 0.1 eV of the edge.", "A density-of-states mass is that of one band with both spins which would hold as many carriers.", "The moments are held in their order, which a real crystal may have lost at 300 K. Another order, even of nearly the same energy, can halve or double a heavy mass.", "These masses can depend strongly on the U, and with the same U two codes differed by a quarter in one of our tests. Real carriers in such a crystal may hop as small polarons, which are left out.", "Coordinates of k are in the reciprocal axes of the conventional cell.", "The remaining notes are on the crystal's structure and ground state.", "In our tests on five chlorides and bromides, the gap in r²SCAN with a U was up to 1.5 eV too narrow.", "r²SCAN+U+rVV10 can choose the wrong magnetic order, or give one to a crystal that really has none.", "A U can give moments to a compound with one d electron that really has none, as it does the metal SrVO₃, and VO₂, whose ions really pair."], "caution": "Some of these results are doubtful; see the notes after them.", "structure": {"cell": {"a": 6.312, "b": 9.507, "c": 9.526, "alpha": 77.79, "beta": 89.43, "gamma": 89.59}, "sites": [["V", "2i", 0.0769, 0.2505, 0.1326], ["V", "2i", 0.4212, 0.2481, 0.6328], ["Cl", "2i", 0.0656, 0.0669, 0.3067], ["Cl", "2i", 0.0765, 0.5706, 0.8047], ["Cl", "2i", 0.084, 0.81, 0.0419], ["Cl", "2i", 0.1024, 0.3083, 0.5723], ["Cl", "2i", 0.3966, 0.3133, 0.0769], ["Cl", "2i", 0.4182, 0.5789, 0.3026], ["Cl", "2i", 0.427, 0.8078, 0.5495], ["Cl", "2i", 0.4295, 0.0711, 0.8134]], "relaxed_in": "r²SCAN+U+rVV10 (U = 1 eV on V)", "starting_structure": "a calculated one from the Materials Project"}, "values": {"electron_mass_mₑ": 9.6, "electron_masses_by_direction_mₑ": {"at 15° from a": 6.6, "at 22° from the normal to the ac plane": 8.4, "at 20° from [1−1−1]": 24}, "electron_density_of_states_mass_mₑ": 4.4, "effective_density_of_conduction_states_at_300_K_per_cm3": 2.3e+20, "conduction_bottom_at": "zone-boundary point k = (0.5, 0, 0.5)", "distance_to_the_next_conduction_band_of_its_spin_eV": 0.01, "distance_to_the_conduction_bottom_of_the_other_spin_eV": 0.89, "hole_mass_mₑ": 7.9, "hole_masses_by_direction_mₑ": {"at 17° from [1−10]": 4.6, "at 25° from [10−1]": 9.8, "at 13° from [111]": 17}, "hole_density_of_states_mass_mₑ": 4.2, "effective_density_of_valence_states_at_300_K_per_cm3": 2.2e+20, "valence_top_at": "zone-boundary point k = (0.5, 0.5, 0.5)", "distance_to_the_next_valence_band_of_its_spin_eV": 0.0, "distance_to_the_valence_top_of_the_other_spin_eV": 1.69}, "ground_state": {"method": "r²SCAN+U+rVV10", "program": "dft", "energy_above_hull_meV_per_atom": 13, "magnetic_order": "ferromagnetic", "kind_of_order_is_decided_in_this_method": false}, "notes_on_the_results": {"notes": ["The gap of these bands, 0.70 eV, is well under HSE06's, 2.06, but HSE06 can overstate the gaps of such compounds, so either may be the nearer.", "The remaining notes are on the crystal's structure and ground state.", "The crystal lies 13 meV per atom above another structure of this formula, one built by analogy with a form of NbCl₄, in space group P2/m.", "The magnetic order is undecided, since the lowest states are too close to rank with confidence.", "The gap depends on the order: in r²SCAN+U+rVV10 and on the same k-points, another state, with opposed spins and no net moment, has a gap that is 0.10 eV wider."], "on_the_method": {"known_error": "We have no test on magnets or on crystals of molecules or on bands as narrow as its electrons' and holes', whose masses depend strongly on the functional and the U, and whose real carriers often hop as small polarons."}}, "run_times": {"this_property": ["r²SCAN+U+rVV10 single point with band energies, 5 runs (20 atoms, 72 k-points, spin-polarised): from 40 s (bands at 53 k-points) to 1.7 min (bands at 320 k-points) on 16 vCPUs (AMD EPYC), summing to 6.1 min.", "BoltzTraP2, band interpolation and Boltzmann transport (20 atoms, 8 bands, 336 irreducible k-points): 4 s on 4 vCPUs (AMD EPYC).", "Together these used 97 vCPU-minutes."]}}